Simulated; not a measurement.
{"formula": "Rb3Mg2Br7", "space_group": "Cmmm", "property": "refractive index and optical absorption", "method": {"name": "r²SCAN+rVV10 by independent particles, moved to HSE06's gap, without excitons, local fields, phonons or spin–orbit coupling", "program": "dft", "known_error": "In our tests on 54 crystals with direct gaps over 1.2 eV, it missed the refractive index measured below the gap by 3% on average, while Abbe numbers were about a quarter too high, and absorption near the edge was often only half the measured."}, "notes": ["The onsets rest on HSE06's gap, which is too narrow in such halides, and leave out excitons, which lower a real edge and so take back part of that error. In our tests on five, that gap lay from 1.5 eV under the measured edge of absorption to 0.3 above it.", "The remaining notes are on the crystal's structure and ground state.", "The gap of a halide in r²SCAN+rVV10 is typically 25 to 35% too narrow, by our tests."], "caution": "Some of these results are doubtful; see the notes after them.", "values": {"refractive_index_at_long_wavelengths": 1.76, "electronic_permittivity": 3.11, "refractive_index_at_589_nm": 1.79, "refractive_index_at_589_nm_by_polarisation": {"along a": 1.79, "along b": 1.79, "along c": 1.8}, "birefringence_at_long_wavelengths": 0.007, "birefringence_at_589_nm": 0.007, "abbe_number": 35, "onset_of_direct_absorption_at_1_per_μm_eV": 4.82, "onset_above_band_gap_eV": 0.33, "onset_of_direct_absorption_at_10_per_μm_eV": 6.04, "direct_absorption_at_589_nm_per_μm": 0, "efficiency_of_an_ideal_solar_cell_0.5_μm_thick_by_direct_absorption_percent": 0.0}, "structure": {"cell": {"a": 5.362, "b": 26.689, "c": 5.197}, "sites": [["Rb", "2a", 0, 0, 0], ["Rb", "4i", 0, 0.186, 0], ["Mg", "4j", 0, 0.3983, 0.5], ["Br", "2c", 0.5, 0, 0.5], ["Br", "4i", 0, 0.4023, 0], ["Br", "4j", 0, 0.0968, 0.5], ["Br", "4j", 0, 0.3006, 0.5]], "relaxed_in": "r²SCAN+rVV10", "starting_structure": "a calculated one from the Alexandria database"}, "ground_state": {"method": "r²SCAN+rVV10", "program": "dft", "energy_above_hull_meV_per_atom": 28, "magnetic_order": "none"}, "notes_on_the_results": {"notes": ["Every transition is moved up by 0.42 eV, which makes the least direct gap 4.73 eV, as in HSE06. The band gap in HSE06 is 4.49 eV, and without phonons nothing is absorbed between the two.", "The transition across r²SCAN+rVV10's least direct gap, at Γ, is allowed: its Kane energy 2|p|²/m is 1.84 eV, as a mean over polarisations (5.5 along a, 0.00 along b and 0.00 along c). Another strong transition lies only 0.09 eV higher, and isn't counted.", "Some polarisation reaches 1 per μm at 4.75 eV, and at 4.98 eV all of them do, a spread of 0.23 eV. By axis, it is first reached at 4.75 eV along a, 4.83 eV along b and 4.98 eV along c.", "Up to 12 eV, the mean ε₂, smoothed by 0.1 eV, has a peak of 5.9 at 8.7 eV.", "Spin–orbit coupling, which is left out, narrows the band gap by 0.06 eV, and may move the onsets by as much.", "The remaining notes are on the crystal's structure and ground state.", "The crystal's strongest bonds, judged by their lengths, formed layers before its relaxation, and now form a three-dimensional network."]}, "run_times": {"this_property": ["HSE06 single point with band energies (12 atoms, 20 k-points, bands at 7 k-points): 20 s on 16 vCPUs (Intel Xeon).", "r²SCAN+rVV10 single point with independent-particle optics (12 atoms, 60 k-points, 113 bands, k·p interpolation between the k-points): 88 s on 4 vCPUs (Intel Xeon).", "r²SCAN+rVV10 single point with independent-particle optics (12 atoms, 60 k-points, 1 k-point for the optics, 32 empty bands): 37 s on 4 vCPUs (Intel Xeon).", "Together these used 14 vCPU-minutes."]}}